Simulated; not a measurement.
{"formula": "Y7Zn", "space_group": "P4/mmm", "property": "a calculation that gave no result", "of": {"calculation": "the spins' linear response", "settings": {"transition": "Néel", "functional": "r2SCAN"}}, "method": {"name": "the spins' linear response, for the crystal as relaxed in r²SCAN", "program": "dft"}, "caution": "The crystal's structure or ground state is in some doubt; see the notes after the results.", "structure": {"cell": {"a": 3.604, "c": 18.958}, "sites": [["Y", "1a", 0, 0, 0], ["Y", "2g", 0, 0, 0.2699], ["Y", "2h", 0.5, 0.5, 0.1362], ["Y", "2h", 0.5, 0.5, 0.4075], ["Zn", "1b", 0, 0, 0.5]], "relaxed_in": "r²SCAN", "starting_structure": "a calculated one from the Alexandria database"}, "ground_state": {"method": "r²SCAN", "program": "dft", "energy_above_hull_meV_per_atom": 41, "magnetic_order": "antiferromagnetic"}, "notes_on_the_results": {"notes": ["The calculation in r²SCAN gave no ordering temperature. The response couldn't be completed, as happens where a moment dies on the finer mesh or the state is unstable, so there are no values.", "The remaining notes are on the crystal's structure and ground state.", "DFT often gives a metal weak moments that the real one lacks, so this one's may not be real.", "In its magnetic order, a distortion shifts atoms by up to 0.02 Å, which is averaged out in the structure that is given."]}, "run_times": {"this_calculation": ["r²SCAN single point (16 atoms, 30 k-points, spin-polarised, light settings): 37 s on 4 vCPUs (AMD EPYC).", "r²SCAN single point with exchange couplings, stopped by an error (16 atoms, 200 k-points, spin-polarised): 46 min on 16 vCPUs (AMD EPYC).", "Together these used 12 vCPU-hours."]}}